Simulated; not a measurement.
{"material": "amorphous SiO₂/largely crystalline HfO₂ with an oxide layer of 50% Nb and 50% Y", "family": "dipole layers between amorphous silica and largely crystalline hafnia", "design": {"dopant": "Nb", "codopant": "Y", "share": 50}, "added_cations_1e14_per_cm2": {"Nb": 3.63, "Y": 3.63}, "method": "Learned potentials made this structure. NEP89 quenched the two films, and PET-MAD relaxed them, and then, with every mass set to 25 u, melted the middle of the stack at 5000 K, held it at 3200 K for 4.5 ps, cooled it to 1400 K in 9 ps and then to 100 K, and relaxed it. r²SCAN at 500 eV (PAW, Γ point, dipole correction) then relaxed it for up to 12 steps, towards 0.12 eV/Å. Atoms tagged 0 stayed where the potentials put them, and those tagged 2 moved as one body. The undoped stacks' and crystalline oxides' values were calculated beforehand in the DFT code, with the same PAW files. A threshold shift is the vacuum step of a blank, which is the same stack with a layer of HfO₂, less this stack's.", "check_against_measurements": "This method missed its check: for six elements, differences between mean shifts were 0.32 V off, where 0.25 was allowed and predicting no change gives 0.44. That supports a large change's direction, and not its size. The other quantities are unchecked. No measured shift was compared for Nb. Measured with Y alone, in other stacks: −0.14 V for 0.1 nm of its oxide, and −0.22 V for 0.7 nm (Zheng et al., IEEE Transactions on Electron Devices, 2022).", "limits": "There is no silicon channel, gate metal or fixed charge, and the layer was put at the interface by hand. The potentials have no explicit long-range electrostatics. PET-MAD's energies favour large dipoles more than r²SCAN's do, so it probably exaggerates differences between layers. The slab's free faces can set its gap. The melt's height is fixed by an assumed volume for each oxide, which the added thickness mostly repeats.", "note": "This is one small glass. Its step scatters from glass to glass by 0.6 to 1.2 V, depending on the layer, so only the mean of many is a prediction. A state's shares are as the DFT code divides it among the atoms, and another division would give other shares.", "zero_of_the_shifts": "The blank only adds HfO₂ to HfO₂, which should shift nothing, yet its vacuum step lies 0.26 ± 0.05 V from that of the stack with no layer, for an unknown cause. So the zero of these shifts is unsure by about that much, and those from the blank were mostly more negative than the measured ones. This layer's mean shift is negative from the blank and positive from the stack with no layer, so the calculation doesn't show which way it moves a threshold.", "threshold_shift_of_all_cells_V": {"mean": -0.158, "standard_error": 0.061, "cells": 126, "mean_from_the_stack_with_no_layer": 0.104}, "r2SCAN": {"vacuum_step_hafnia_less_silica_eV": -2.3, "slab_gap_eV": 2.911, "highest_filled_state_shares": {"O": 0.95, "Si": 0.03, "Hf": 0.0, "Y": 0.02, "Nb": 0.0}, "lowest_empty_state_shares": {"O": 0.36, "Si": 0.01, "Hf": 0.02, "Y": 0.01, "Nb": 0.61}, "threshold_shift_V": 0.885, "largest_force_left_eV_per_angstrom": 0.102, "dopants": {"Nb": {"effective_coordination_number": 4.09, "oxygen_bond_angstrom": 1.883, "share_of_its_oxygens_on_Si": 0.33, "share_of_its_oxygens_on_Hf": 0.4}, "Y": {"effective_coordination_number": 4.9, "oxygen_bond_angstrom": 2.235, "share_of_its_oxygens_on_Si": 0.62, "share_of_its_oxygens_on_Hf": 0.25}}, "Si_O_Si_bridges": 40, "oxygens_on_one_Si": 16, "O_O_bonds": 0}, "structure_from_the_learned_potentials": {"cell_angstrom": [10.5, 10.5, 30.0], "elements": "O O O O O Si Si O Si Si Si O Si Si O O O Si O Si Si O O Si Si Si O O O O O Si O O O O O O O O Si O O O Si O O O O O O O O Si O O O Si Si O Si Si Si O Si O Si O O O O O Hf O O O Hf O Hf O O O O O O O Hf O O O Hf Hf O O O O Hf O O O O O O Hf Hf O Hf O Hf O O Hf O O Hf Hf O O Hf O Hf O Hf O Hf O Hf O O Hf O Hf O O Hf O O O O O O O Hf Hf O O O O O Y Y O O O O O Nb Nb Nb Y O O O O O O Nb Y", "tags": "101011000000111100101101001100010011001110100001010111001011010010110110211222221212112212212221212111111112222111222112211211122212121221211211111111111111111111111111", "positions_angstrom": [[10.002, 10.01, 10.079], [6.463, 9.793, 5.479], [9.192, 6.584, 14.013], [7.145, 3.904, 5.86], [4.963, 6.443, 12.074], [9.357, 0.792, 9.265], [5.062, 9.721, 6.317], [4.737, 3.018, 6.403], [2.286, 0.317, 6.397], [1.471, 7.931, 7.666], [6.609, 5.971, 8.752], [3.157, 4.156, 8.133], [5.828, 7.542, 17.03], [0.339, 5.837, 11.126], [1.363, 8.287, 9.254], [0.568, 5.288, 12.629], [5.326, 6.929, 8.378], [5.747, 4.28, 6.595], [6.892, 7.744, 15.866], [3.699, 2.698, 7.593], [0.572, 8.848, 10.551], [4.898, 4.093, 10.583], [3.79, 0.089, 5.761], [5.7, 5.218, 11.417], [8.681, 3.822, 6.428], [6.807, 9.943, 8.746], [1.502, 9.492, 11.738], [2.792, 0.842, 13.31], [4.597, 8.189, 6.208], [6.177, 4.528, 8.146], [0.676, 4.201, 8.772], [4.188, 2.657, 10.31], [8.748, 3.639, 8.048], [8.982, 10.395, 5.54], [10.431, 7.439, 11.155], [6.79, 5.869, 10.352], [1.889, 9.407, 7.108], [8.011, 6.479, 8.032], [9.733, 2.226, 9.974], [7.727, 0.735, 9.211], [2.124, 4.304, 9.423], [4.516, 2.015, 8.812], [6.514, 4.365, 12.585], [9.978, 0.842, 7.756], [9.97, 1.032, 6.14], [5.452, 10.163, 7.856], [8.366, 7.775, 5.717], [2.589, 3.033, 10.342], [2.732, 6.909, 7.414], [0.219, 0.128, 13.756], [0.962, 0.732, 5.533], [5.256, 5.994, 17.154], [4.596, 1.695, 11.518], [1.715, 10.111, 13.268], [9.45, 2.54, 5.781], [2.49, 1.681, 7.27], [6.261, 4.075, 18.912], [7.912, 9.303, 6.058], [4.39, 0.896, 12.918], [6.505, 9.063, 10.017], [9.066, 6.73, 6.772], [10.486, 5.655, 14.096], [4.341, 6.862, 7.068], [4.889, 5.607, 6.163], [7.195, 9.073, 14.927], [9.337, 5.275, 6.09], [9.748, 3.729, 9.338], [7.497, 8.7, 13.429], [0.046, 7.358, 7.102], [1.808, 5.606, 10.375], [9.617, 4.913, 10.479], [7.828, 9.237, 7.692], [9.466, 9.35, 22.981], [3.91, 5.701, 20.905], [10.236, 4.212, 14.896], [0.078, 0.6, 22.701], [6.797, 7.6, 24.072], [5.646, 2.35, 24.511], [4.206, 2.348, 22.991], [2.838, 9.342, 24.454], [9.273, 7.711, 18.924], [0.393, 5.851, 24.517], [1.362, 2.328, 20.604], [5.646, 5.854, 24.511], [6.724, 5.932, 20.606], [8.952, 4.08, 18.685], [6.798, 4.101, 24.077], [2.836, 5.845, 24.465], [3.866, 9.365, 20.866], [0.079, 4.098, 22.704], [9.463, 2.35, 22.984], [2.452, 7.579, 20.422], [2.8, 0.599, 22.506], [5.326, 4.098, 22.695], [2.837, 2.341, 24.47], [3.916, 2.45, 20.795], [9.464, 5.85, 22.98], [3.86, 0.574, 19.008], [0.394, 2.348, 24.521], [1.002, 6.639, 14.907], [6.664, 2.107, 20.337], [9.146, 0.468, 18.786], [6.632, 9.449, 20.293], [5.046, 2.357, 19.126], [10.455, 5.89, 19.078], [1.355, 7.394, 18.58], [0.07, 9.348, 18.614], [5.327, 7.596, 22.686], [4.209, 5.846, 22.991], [2.803, 7.586, 22.505], [8.085, 2.354, 24.449], [7.903, 7.689, 20.35], [4.933, 4.266, 14.954], [3.993, 7.52, 19.178], [1.546, 7.596, 24.09], [1.544, 4.095, 24.097], [8.054, 4.1, 22.492], [1.341, 9.297, 20.332], [5.192, 5.812, 19.362], [8.053, 0.604, 22.492], [6.794, 0.601, 24.074], [9.188, 5.804, 20.744], [2.402, 0.573, 20.388], [8.085, 9.351, 24.442], [2.429, 4.091, 20.389], [9.185, 2.37, 20.734], [7.972, 0.522, 20.391], [2.801, 4.088, 22.513], [0.395, 9.348, 24.518], [4.21, 9.347, 22.983], [1.374, 5.859, 20.648], [1.546, 0.596, 24.092], [6.058, 0.531, 18.02], [0.082, 7.601, 22.696], [7.774, 4.052, 20.326], [5.646, 9.35, 24.504], [8.086, 5.854, 24.444], [4.482, 2.446, 16.975], [8.056, 7.598, 22.489], [0.469, 9.017, 16.711], [9.129, 9.341, 20.912], [5.324, 0.6, 22.689], [10.431, 2.3, 18.996], [4.977, 9.356, 19.116], [8.124, 2.375, 13.623], [1.01, 4.088, 18.847], [8.518, 9.855, 15.485], [4.877, 9.912, 12.745], [2.686, 5.338, 16.376], [2.219, 7.69, 16.286], [10.124, 8.462, 14.581], [3.809, 4.188, 18.784], [2.003, 8.948, 14.359], [5.254, 1.806, 14.09], [5.887, 10.002, 15.255], [1.154, 0.697, 18.681], [9.179, 4.272, 16.503], [5.733, 1.078, 16.229], [4.185, 4.443, 16.581], [5.982, 8.35, 11.897], [9.89, 5.839, 17.069], [9.926, 2.507, 16.881], [7.233, 1.976, 15.973], [4.587, 8.591, 17.042], [7.562, 4.435, 15.532], [6.46, 7.613, 18.565], [6.684, 3.361, 14.114], [9.414, 1.303, 15.009]]}, "structure_after_r2SCAN": {"cell_angstrom": [10.5, 10.5, 30.0], "elements": "O O O O O Si Si O Si Si Si O Si Si O O O Si O Si Si O O Si Si Si O O O O O Si O O O O O O O O Si O O O Si O O O O O O O O Si O O O Si Si O Si Si Si O Si O Si O O O O O Hf O O O Hf O Hf O O O O O O O Hf O O O Hf Hf O O O O Hf O O O O O O Hf Hf O Hf O Hf O O Hf O O Hf Hf O O Hf O Hf O Hf O Hf O Hf O O Hf O Hf O O Hf O O O O O O O Hf Hf O O O O O Y Y O O O O O Nb Nb Nb Y O O O O O O Nb Y", "tags": "101011000000111100101101001100010011001110100001010111001011010010110110211222221212112212212221212111111112222111222112211211122212121221211211111111111111111111111111", "positions_angstrom": [[9.964, 9.972, 10.06], [6.463, 9.793, 5.479], [8.939, 6.218, 13.721], [7.145, 3.904, 5.86], [4.913, 6.241, 12.144], [9.346, 0.784, 9.258], [5.062, 9.721, 6.317], [4.737, 3.018, 6.403], [2.286, 0.317, 6.397], [1.471, 7.931, 7.666], [6.609, 5.971, 8.752], [3.157, 4.156, 8.133], [5.455, 7.124, 16.758], [0.316, 5.784, 11.081], [1.328, 8.232, 9.25], [0.521, 5.075, 12.519], [5.326, 6.929, 8.378], [5.747, 4.28, 6.595], [6.605, 7.335, 15.676], [3.699, 2.698, 7.593], [0.521, 8.797, 10.516], [4.851, 4.017, 10.538], [3.79, 0.089, 5.761], [5.674, 5.089, 11.399], [8.681, 3.822, 6.428], [6.807, 9.943, 8.746], [1.494, 9.419, 11.656], [2.67, 0.593, 13.356], [4.597, 8.189, 6.208], [6.177, 4.528, 8.146], [0.676, 4.201, 8.772], [4.115, 2.599, 10.299], [8.748, 3.639, 8.048], [8.982, 10.395, 5.54], [10.415, 7.396, 11.202], [6.722, 5.868, 10.366], [1.889, 9.407, 7.108], [8.011, 6.479, 8.032], [9.739, 2.213, 9.974], [7.715, 0.742, 9.21], [2.121, 4.301, 9.411], [4.516, 2.015, 8.812], [6.518, 4.124, 12.439], [9.978, 0.842, 7.756], [9.97, 1.032, 6.14], [5.452, 10.163, 7.856], [8.366, 7.775, 5.717], [2.53, 3.006, 10.321], [2.732, 6.909, 7.414], [0.06, -0.179, 13.659], [0.962, 0.732, 5.533], [4.865, 5.59, 16.842], [4.428, 1.616, 11.522], [1.591, 9.865, 13.234], [9.45, 2.54, 5.781], [2.49, 1.681, 7.27], [5.737, 3.656, 18.615], [7.912, 9.303, 6.058], [4.218, 0.653, 12.812], [6.537, 9.034, 9.998], [9.066, 6.73, 6.772], [10.238, 5.315, 13.917], [4.341, 6.862, 7.068], [4.889, 5.607, 6.163], [6.994, 8.694, 14.818], [9.337, 5.275, 6.09], [9.746, 3.711, 9.32], [7.381, 8.414, 13.311], [0.046, 7.358, 7.102], [1.804, 5.609, 10.356], [9.564, 4.934, 10.405], [7.828, 9.237, 7.692], [8.846, 8.913, 22.685], [3.347, 5.297, 20.591], [9.958, 3.872, 14.684], [-0.541, 0.163, 22.406], [6.177, 7.163, 23.776], [5.026, 1.913, 24.215], [3.587, 1.911, 22.696], [2.218, 8.905, 24.158], [8.76, 7.295, 18.659], [-0.226, 5.414, 24.221], [0.812, 1.902, 20.329], [5.027, 5.416, 24.215], [6.152, 5.501, 20.325], [8.446, 3.665, 18.398], [6.178, 3.664, 23.781], [2.217, 5.408, 24.169], [3.312, 8.919, 20.549], [-0.541, 3.661, 22.409], [8.843, 1.913, 22.688], [1.933, 7.155, 20.109], [2.181, 0.162, 22.21], [4.706, 3.661, 22.399], [2.218, 1.904, 24.174], [3.342, 2.003, 20.497], [8.845, 5.413, 22.684], [3.334, 0.142, 18.679], [-0.226, 1.91, 24.225], [0.654, 6.336, 14.797], [6.101, 1.72, 20.099], [8.634, 0.056, 18.51], [6.066, 9.011, 20.036], [4.521, 1.934, 18.856], [9.935, 5.486, 18.856], [0.835, 6.962, 18.334], [-0.429, 8.925, 18.319], [4.708, 7.159, 22.39], [3.589, 5.409, 22.695], [2.184, 7.149, 22.21], [7.465, 1.917, 24.153], [7.355, 7.264, 20.06], [4.638, 3.874, 14.636], [3.449, 7.101, 18.803], [0.926, 7.158, 23.795], [0.924, 3.658, 23.801], [7.434, 3.663, 22.196], [0.799, 8.871, 20.042], [4.652, 5.391, 19.058], [7.434, 0.167, 22.196], [6.175, 0.164, 23.779], [8.612, 5.378, 20.471], [1.872, 0.146, 20.076], [7.465, 8.914, 24.146], [1.891, 3.669, 20.084], [8.611, 1.939, 20.454], [7.388, 0.101, 20.07], [2.182, 3.651, 22.217], [-0.225, 8.911, 24.222], [3.591, 8.91, 22.687], [0.826, 5.44, 20.399], [0.926, 0.159, 23.797], [5.657, 0.15, 17.878], [-0.538, 7.164, 22.401], [7.227, 3.63, 20.024], [5.026, 8.913, 24.209], [7.466, 5.417, 24.148], [4.158, 2.034, 16.685], [7.436, 7.161, 22.194], [0.169, 8.662, 16.477], [8.539, 8.928, 20.625], [4.704, 0.163, 22.394], [9.915, 1.866, 18.756], [4.473, 8.949, 18.808], [7.874, 1.968, 13.509], [0.487, 3.684, 18.591], [8.313, 9.43, 15.421], [4.706, 9.691, 12.527], [2.338, 4.882, 16.039], [1.926, 7.333, 16.124], [9.874, 8.113, 14.282], [3.299, 3.76, 18.478], [1.83, 8.621, 14.235], [5.116, 1.444, 14.012], [5.697, 9.637, 15.107], [0.642, 0.28, 18.411], [8.859, 3.881, 16.268], [5.517, 0.735, 16.04], [3.839, 4.011, 16.242], [5.884, 8.141, 11.744], [9.486, 5.464, 16.824], [9.657, 2.131, 16.653], [7.036, 1.633, 15.932], [4.239, 8.202, 16.737], [7.24, 4.123, 15.321], [5.984, 7.184, 18.322], [6.476, 3.044, 13.913], [9.17, 0.894, 14.874]]}, "run_times": ["melt and quench of 2 cells with the learned potential PET-MAD, 64 runs (168 atoms): 2,430 to 6,181 s each on 4 vCPUs (AMD EPYC, Intel Xeon).", "r²SCAN relaxation, 128 runs (168 atoms): 105 to 1,023 s each on 16 vCPUs (AMD EPYC, Intel Xeon).", "HSE06 single point, 4 runs (168 atoms): 433 to 1,474 s each on 16 vCPUs (AMD EPYC, Intel Xeon)."]}